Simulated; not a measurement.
{"formula": "MgZnS2", "space_group": "Cm", "property": "phonon spectrum", "method": {"name": "harmonic phonons by finite displacements in r²SCAN", "program": "The DFT code for the forces and phonopy 4.13 for the dynamical matrices, with our own scripts for the force constants, their interpolation and the sums", "known_error": "In our tests of r²SCAN on insulators without moments, the highest optical frequency at Γ, without any longitudinal shift, was typically 1.3% from the measured one (91 crystals) and the entropy at 298 K 1.2% (62), with nine in ten within about 6 and 4%, but one soft polar mode was 30% too low. Those tests had phonopy's usual interpolation, and not this one, which hasn't been tested against measurement. It's least sure for the softest sound waves, which it can make too stiff or too soft, and so for the displacements, above all in layers, chains or molecules."}, "notes": ["The force constants are from frozen waves at 6 distinct wavevectors, on a superlattice that is at least 7 Å across.", "The LO–TO splitting is from Born charges and ε∞ found by perturbation theory with r²SCAN.", "The optical frequencies at Γ are without the shift of the longitudinal modes.", "On a superlattice under 10 Å across the displacements may be off by 5% or more, since it has few of the long waves on which they rest.", "The sums over the modes are given whether or not the crystal survives to each temperature, and leave out anharmonicity and thermal expansion.", "An instability between the calculated wavevectors could be missed, as could a weak one to a uniform strain.", "The Debye temperature is that of a Debye spectrum with the same mean frequency, and can lie far from the usual one, which rests on the sound waves.", "Wavevectors q are in the reciprocal axes of the conventional cell.", "The remaining notes are on the crystal's structure and ground state.", "The gap in r²SCAN is typically 20 to 30% too narrow, by our tests."], "values": {"has_imaginary_modes": false, "highest_frequency_cm-1": 418, "optical_frequencies_at_gamma_cm-1": [74, 77, 99, 103, 126, 129, 210, 219, 249, 266, 276, 281, 294, 301, 319, 342, 345, 347, 351, 358, 360], "highest_longitudinal_frequency_at_gamma_cm-1": 418, "frequencies_at_zone_boundary_cm-1": {"q = (1, 0, 0)": [56, 59, 59, 60, 76, 82, 105, 109, 157, 160, 233, 249, 264, 278, 293, 302, 309, 316, 343, 346, 347, 350, 386, 389], "q = (0, 0, 1/2)": [58, 63, 76, 83, 94, 105, 115, 120, 151, 166, 218, 242, 264, 276, 284, 292, 308, 316, 343, 346, 350, 350, 376, 414], "q = (1, 0, 1/2)": [59, 72, 82, 89, 91, 107, 108, 116, 162, 173, 206, 221, 264, 277, 291, 299, 305, 308, 346, 350, 353, 365, 385, 392], "q = (1/2, 1/2, 1/2)": [75, 77, 91, 100, 105, 110, 133, 136, 203, 219, 243, 265, 283, 294, 296, 298, 307, 310, 343, 345, 352, 354, 356, 359], "q = (1/2, 1/2, 0)": [85, 96, 101, 108, 123, 126, 143, 150, 188, 216, 237, 254, 281, 286, 291, 298, 305, 306, 342, 347, 349, 357, 362, 367]}, "dispersion_cm-1": {"(ζ, 0, 0)": {"ζ = 0": [0, 0, 0, 74, 77, 99, 103, 126, 130, 210, 220, 249, 266, 276, 287, 296, 318, 321, 342, 346, 347, 351, 360, 409], "ζ = 1/4*": [17, 17, 42, 73, 76, 95, 105, 119, 128, 210, 222, 246, 265, 276, 289, 296, 318, 320, 342, 346, 347, 351, 363, 408], "ζ = 1/2*": [33, 34, 70, 73, 78, 89, 105, 107, 122, 204, 227, 244, 265, 277, 292, 296, 315, 319, 342, 345, 347, 351, 369, 403], "ζ = 3/4*": [47, 48, 65, 68, 82, 84, 106, 109, 130, 185, 231, 248, 264, 277, 293, 299, 311, 316, 342, 345, 347, 351, 378, 396], "ζ = 1": [56, 59, 59, 60, 76, 82, 105, 109, 157, 160, 233, 249, 264, 278, 293, 302, 309, 316, 343, 346, 347, 350, 386, 389]}, "(0, ζ, 0)": {"ζ = 0": [0, 0, 0, 74, 77, 99, 103, 126, 129, 210, 219, 249, 275, 281, 294, 294, 301, 319, 342, 345, 348, 358, 360, 404], "ζ = 1/4*": [49, 74, 92, 100, 106, 119, 129, 153, 157, 210, 222, 245, 281, 288, 291, 295, 303, 308, 339, 343, 350, 352, 358, 392], "ζ = 1/2*": [83, 92, 96, 112, 122, 136, 144, 145, 187, 218, 237, 252, 281, 284, 294, 296, 305, 308, 342, 346, 351, 356, 360, 367], "ζ = 3/4*": [73, 76, 92, 95, 104, 112, 137, 144, 171, 178, 226, 241, 281, 287, 295, 296, 303, 309, 339, 340, 354, 358, 373, 378], "ζ = 1": [56, 59, 59, 60, 76, 82, 105, 109, 157, 160, 233, 249, 264, 278, 293, 302, 309, 316, 343, 346, 347, 350, 386, 389]}, "(0, 0, ζ)": {"ζ = 0": [0, 0, 0, 74, 77, 99, 103, 126, 129, 213, 219, 251, 266, 276, 286, 299, 303, 321, 342, 347, 351, 353, 360, 415], "ζ = 1/8*": [19, 19, 37, 75, 84, 98, 103, 117, 136, 206, 221, 251, 266, 276, 286, 298, 304, 319, 343, 346, 350, 352, 362, 415], "ζ = 1/4*": [37, 37, 71, 77, 96, 99, 104, 106, 143, 193, 221, 248, 265, 276, 286, 294, 306, 317, 344, 346, 350, 351, 368, 415], "ζ = 3/8*": [51, 53, 77, 91, 94, 101, 105, 114, 148, 177, 219, 245, 265, 276, 285, 292, 308, 316, 343, 346, 350, 350, 374, 415], "ζ = 1/2": [58, 63, 76, 83, 94, 105, 115, 120, 151, 166, 218, 242, 264, 276, 284, 292, 308, 316, 343, 346, 350, 350, 376, 414]}}, "density_of_states": {"bin_width_cm-1": 25, "percent_of_modes": [0, 1, 5, 11, 10, 6, 2, 3, 5, 5, 3, 15, 9, 9, 12, 3, 1]}, "mean_frequency_cm-1": 231, "mean_frequency_by_element_cm-1": {"Mg": 267, "Zn": 146, "S": 256}, "debye_temperature_of_the_mean_frequency_K": 443, "widest_gap_cm-1": 17, "branch_groups": [{"branches": 18, "range_cm-1": [0, 322], "kinetic_energy_percent": {"S": 51, "Zn": 33, "Mg": 16}}, {"branches": 6, "range_cm-1": [339, 418], "kinetic_energy_percent": {"Mg": 53, "S": 46}}], "zero_point_energy_meV_per_atom": 42.9, "vibrational_free_energy_meV_per_atom": {"50 K": 43, "100 K": 40, "200 K": 26, "298 K": 2, "600 K": -112, "1000 K": -321}, "vibrational_entropy_J_per_K_mol_atoms": {"50 K": 2.5, "100 K": 8.0, "200 K": 19.0, "298 K": 27.3, "600 K": 43.7, "1000 K": 56.2}, "isochoric_heat_capacity_J_per_K_mol_atoms": {"50 K": 5.0, "100 K": 11.7, "200 K": 19.4, "298 K": 22.1, "600 K": 24.2, "1000 K": 24.7}, "isochoric_specific_heat_at_298_K_J_per_g_K": 0.576, "mean_on_site_force_constant_N_per_m": {"Mg": 118, "Zn": 106, "S": 140}, "rms_displacement_along_one_axis_at_298_K_Å": {"Mg": 0.109, "Zn": 0.109, "S": 0.099}, "rms_displacement_along_one_axis_at_0_K_Å": {"Mg": 0.059, "Zn": 0.048, "S": 0.052}, "rms_displacement_by_axis_at_298_K_Å": {"Mg": {"a": 0.109, "b": 0.109, "c": 0.109}, "Zn": {"a": 0.107, "b": 0.109, "c": 0.11}, "S": {"a": 0.099, "b": 0.1, "c": 0.099}}}, "structure": {"cell": {"a": 12.955, "b": 3.899, "c": 6.781, "beta": 99.9}, "sites": [["Mg", "2a", 0, 0, 0], ["Mg", "2a", 0.2462, 0, 0.7398], ["Zn", "2a", 0.4947, 0, 0.4924], ["Zn", "2a", 0.7485, 0, 0.249], ["S", "2a", 0.1913, 0, 0.0678], ["S", "2a", 0.4372, 0, 0.8008], ["S", "2a", 0.6784, 0, 0.5451], ["S", "2a", 0.9322, 0, 0.3161]], "relaxed_in": "r²SCAN", "starting_structure": "a calculated one from the Alexandria database"}, "ground_state": {"method": "r²SCAN", "program": "dft", "energy_above_hull_meV_per_atom": 28, "magnetic_order": "none"}, "notes_on_the_results": {"notes": ["For the interpolation, each force constant, apart from the dipoles' part, which is summed by Ewald's method, is shared among its pair's periodic images, with weights that fall as the seventh power of their distance, and the shares are then adjusted to meet Born and Huang's conditions of rotational invariance and zero stress. That leaves the modes at the superlattice's own wavevectors as they were calculated.", "The zone's boundary is listed only where a wave doubles the cell. The softest mode there has 61% of its kinetic energy on Zn and 32% on S, and moves the atoms mostly along b. Zn moves furthest.", "The dispersion's lines are in the reciprocal axes of the conventional cell, and run from Γ up to the wave that doubles the primitive cell. A point with * is interpolated, which is least sure for the lowest branches, and can make a real mode imaginary, or an imaginary one real. At ζ = 0 the longitudinal modes have their shift for that direction. On a superlattice under 10 Å across, a low mode with * can be off by half or more, as one was in our test of HfVGe."]}, "run_times": {"this_property": ["r²SCAN single point, 131 runs: from 15 s (8 atoms, 96 k-points) to 34 s (16 atoms, 48 k-points) on 4 vCPUs (AMD EPYC), summing to 54 min.", "r²SCAN DFPT permittivity and Born charges with their ground state (8 atoms, 60 k-points, further k-points of its own for the field's response): 20 s on 16 vCPUs (AMD EPYC).", "phonopy, phonon spectrum and thermal properties from given force constants (8 atoms): 3 s on 4 vCPUs (AMD EPYC).", "phonopy, phonon spectrum and thermal properties from given force constants (8 atoms): 14 s on 1 vCPU (Intel Xeon).", "phonopy, phonon density of states from given force constants (8 atoms): 5 s on 1 vCPU (Intel Xeon).", "phonopy, phonon dispersion from given force constants (8 atoms): 1 s on 1 vCPU (Intel Xeon).", "Together these used 3.7 vCPU-hours."]}}